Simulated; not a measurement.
{"formula": "Sr2NiIrO6", "space_group": "P1", "property": "effective masses", "method": {"name": "r²SCAN+U without spin–orbit coupling or phonons, as the bare bands' conductivity masses, averaged over each edge's carriers at 300 K", "program": "The DFT code and BoltzTraP2 26.3.1"}, "notes": ["A carrier's mass is the harmonic mean over directions.", "The distance to the next band is the least at one k-point, among the states within 0.1 eV of the edge.", "Spin–orbit coupling on its heavy atoms can change the masses markedly.", "The moments are held in their order, which a real crystal may have lost at 300 K. Another order, even of nearly the same energy, can halve or double a heavy mass.", "These masses can depend strongly on the U, and with the same U two codes differed by a quarter in one of our tests. Real carriers in such a crystal may hop as small polarons, which are left out.", "The remaining notes are on the crystal's structure and ground state.", "The crystal's structure is within 0.1 Å of space group C2/m.", "With spin–orbit coupling a gap in r²SCAN+U is usually too narrow, so it needn't be nearer the real one than the gap without.", "The magnetic orders were compared without spin–orbit coupling, which is strong on Ir, and can change which is lowest.", "r²SCAN+U can choose the wrong magnetic order, or give one to a crystal that really has none."], "caution": "Some of these results are doubtful; see the notes after them.", "structure": {"cell": {"a": 5.537, "b": 5.543, "c": 5.554, "alpha": 60.86, "beta": 60.31, "gamma": 60.15}, "sites": [["Sr", "1a", 0, 0, 0], ["Sr", "1a", 0.4992, 0.506, 0.4954], ["Ni", "1a", 0.7492, 0.7511, 0.7495], ["Ir", "1a", 0.2497, 0.2521, 0.2484], ["O", "1a", 0.0096, 0.4417, 0.5451], ["O", "1a", 0.0411, 0.9766, 0.4595], ["O", "1a", 0.464, 0.5241, 0.0306], ["O", "1a", 0.4888, 0.0704, 0.9456], ["O", "1a", 0.5244, 0.9859, 0.4587], ["O", "1a", 0.9676, 0.5239, 0.0448]], "relaxed_in": "r²SCAN+U (U = 2.4 eV on Ni)", "starting_structure": "a calculated one from the Materials Project"}, "values": {"electron_mass_mₑ": 2.4, "electron_masses_by_direction_mₑ": {"at 35° from the normal to the ab plane": 1.5, "at 20° from the normal to the ac plane": 1.8, "at 35° from b": 37}, "electron_density_of_states_mass_mₑ": 6.2, "effective_density_of_conduction_states_at_300_K_per_cm3": 3.9e+20, "distance_to_the_next_conduction_band_of_its_spin_eV": 0.21, "hole_mass_mₑ": 3.9, "hole_masses_by_direction_mₑ": {"at 25° from c": 3.0, "at 6° from the normal to the bc plane": 4.4, "at 30° from the normal to the ac plane": 4.7}, "hole_density_of_states_mass_mₑ": 9.0, "effective_density_of_valence_states_at_300_K_per_cm3": 6.8e+20, "distance_to_the_next_valence_band_of_its_spin_eV": 0.01}, "ground_state": {"method": "r²SCAN+U", "program": "dft", "energy_above_hull_meV_per_atom": 0, "magnetic_order": "antiferromagnetic"}, "notes_on_the_results": {"notes": ["The gap of these bands, 0.83 eV, is well under HSE06's, 1.97, but HSE06 can overstate the gaps of such compounds, so either may be the nearer.", "The magnetic cell is twice as large as the crystal's primitive cell. That folds the bands, so the next band can be the same one, brought from another wavevector.", "The remaining notes are on the crystal's structure and ground state.", "The crystal's relaxation began in space group I4/m with 10 atoms in the primitive cell, and didn't keep that symmetry.", "The crystal has moments on Ir, which has no U, and in our tests on such compounds the gap in r²SCAN+U was typically a third of HSE06's."], "on_the_method": {"known_error": "We have no test on magnets or on bands as narrow as its holes', whose masses depend strongly on the functional and the U, and whose real carriers often hop as small polarons."}}, "run_times": {"this_property": ["r²SCAN+U single point with band energies, 5 runs (20 atoms, 256 k-points, spin-polarised): from 3.0 min (bands at 271 k-points) to 7.6 min (bands at 320 k-points) on 16 vCPUs, summing to 23 min.", "BoltzTraP2, band interpolation and Boltzmann transport (20 atoms, 12 bands, 675 irreducible k-points): 14 s on 4 vCPUs (AMD EPYC).", "Together these used 6.3 vCPU-hours."]}}